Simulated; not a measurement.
{"formula": "ZrO2", "space_group": "P2_1/c", "property": "a dopant's or impurity's charge states, levels and formation energy", "of": {"defect": "Ce on Zr's site"}, "series": ["Guests on Zr's site in ZrO2 (P2_1/c)", "Ce on Zr's site in different crystals"], "results": {"r²SCAN": {"method": {"name": "r²SCAN supercell at one k-point, searched from several starting structures in PBEsol, corrected for its size, and set against HSE06's band edges, with the energies of the states that are stable or nearly so from a larger supercell of 144 atoms", "program": "VASP 6.6.1 for the supercells and the alignment of the band edges, and our DFT code for the host's permittivities, gap in HSE06 and competing phases, with our own scripts for the search, the relaxations and the size correction", "known_error": "Levels of a 4f shell weren't checked against measurement. In r²SCAN, Eu's lay 1.1 and 2.9 eV nearer the valence band, in two crystals, than an empirical model of spectra puts them. Formation energies were checked only for 8 interstitial 3d metals in Si, and were 0.43 eV (16%) from measured ones on average, and mostly too low.", "formation_energies": "They are VASP's, all lowered by 0.02 eV, which is our DFT code's difference from it on single points at a charge of 0, each with its own elements. That is because VASP's PAW files here are lighter."}, "values": {"host_band_gap_in_HSE06_eV": 5.21, "stable_charges": [0, -1], "further_charges_may_be_stable": true, "transition_levels": [{"charges": "0/-1", "above_valence_band_eV": 3.77, "below_conduction_band_eV": 1.44}], "formation_energy_with_fermi_level_at_valence_band_top_eV": {"0": 0.81, "-1": 4.58}, "formation_energy_with_fermi_level_in_mid_gap_eV": 0.81, "growth_for_these_energies": {"favours_the_defect": "most", "chemical_potentials_from_elements_at_0_K_eV": {"Ce": -4.6, "Zr": -4.67}, "in_equilibrium_with": ["solid CeO₂ from the Materials Project"]}, "unpaired_electrons": {"0": 0, "-1": 1}}, "bader_charges": {"method": "Bader's partition of r²SCAN's density in our DFT code, on VASP's structures and spins, in units of e. They are usually much smaller than formal charges.", "by_the_cell's_charge": {"+2": {"guest": 2.4, "atom_that_it_replaces": 2.69, "nearest_neighbours": [{"element": "O", "count": 7, "mean_charge": -1.13, "in_the_perfect_crystal": -1.35}]}, "0": {"guest": 2.41, "atom_that_it_replaces": 2.69, "nearest_neighbours": [{"element": "O", "count": 7, "mean_charge": -1.3, "in_the_perfect_crystal": -1.35}]}, "−1": {"guest": 2.13, "atom_that_it_replaces": 2.69, "nearest_neighbours": [{"element": "O", "count": 7, "mean_charge": -1.34, "in_the_perfect_crystal": -1.35}]}}}, "second_code": {"method": "Our DFT code repeated the stable states in r²SCAN as single points on VASP's structures and spins, with its own PAW files and its own energies of the elements. It then searched each for a lower electronic state, with the spin free and the atoms held. The structures, the band edges, any change in a larger supercell and any hydrogen-like estimate are taken from the first calculation, so those aren't checked.", "levels_above_valence_band": {"(0/−1)": {"VASP_eV": 3.77, "dft_eV": 3.77, "difference_as_percent_of_the_gap": 0.1}}, "formation_energy_from_the_elements_in_mid_gap": {"VASP_eV": 0.91, "dft_eV": 0.89, "difference_as_percent": -2.4}, "search_by_charge": {"+2": "It found no state more than 0.05 eV lower.", "0": "It found no state more than 0.05 eV lower.", "−1": "It found no state more than 0.05 eV lower."}}, "g0w0": {"method": "Our DFT code ran G₀W₀ from r²SCAN, without spin–orbit coupling, on the host's own cell, with a k-mesh of 3×3×3, and on the defect's closed shells, with the supercell's 72 sites and one k-point. A closed shell's quasiparticle gives the level with the atoms held, and our own code corrects that for the cell's size, taking its charge as a point. VASP's energy of the relaxation that follows is added where an electron leaves, and subtracted where one arrives. A level that takes several electrons at once is the mean of its steps. These levels weren't converged in the cell's size or checked against measurements, and a d or f level can depend strongly on the functional from which G₀W₀ starts.", "host's_gap_eV": 5.5, "levels": {"(0/−1)": {"r²SCAN's_level_as_percent_of_HSE06's_gap": 72, "G₀W₀'s_level_above_its_valence_band_eV": 3.65, "as_percent_of_its_gap": 66, "steps": [{"from_charge": 0, "to_charge": -1, "G₀W₀'s_level_with_the_atoms_held_eV": 4.32, "r²SCAN's_relaxation_energy_eV": 0.66, "change_in_a_larger_supercell_eV": -0.01}]}}}}, "HSE06": {"method": {"name": "HSE06 supercell at one k-point, with the atoms relaxed from where r²SCAN left them after a search in PBEsol, and also from where the other hybrid did, and corrected for its size, with r²SCAN's changes of energy in a larger supercell of 144 atoms", "program": "Our DFT code, after the semilocal runs in VASP 6.6.1, with our own scripts for the search, the relaxations and the size correction", "known_error": "Levels of a 4f shell weren't checked against measurement. In r²SCAN, Eu's lay 1.1 and 2.9 eV nearer the valence band, in two crystals, than an empirical model of spectra puts them."}, "values": {"host_band_gap_eV": 5.29, "stable_charges": [0, -1], "further_charges_may_be_stable": true, "transition_levels": [{"charges": "0/-1", "above_valence_band_eV": 3.56, "below_conduction_band_eV": 1.73}], "capture_of_a_carrier": {"charge_before": -1, "captures": "hole", "zero_phonon_line_eV": 3.56, "relaxation_energy_eV": 1.02, "mean_phonon_energy_meV": 76, "huang_rhys_factor": 13.3, "classical_barrier_to_nonradiative_capture_eV": 1.59, "emission_peak_if_radiative_eV": 2.54, "emission_width_at_300_K_eV": 0.69}}}, "DD-RSH-CAM": {"method": {"name": "DD-RSH-CAM supercell at one k-point, with the atoms relaxed from where r²SCAN left them after a search in PBEsol, and corrected for its size, with r²SCAN's changes of energy in a larger supercell of 144 atoms", "program": "Our DFT code, after the semilocal runs in VASP 6.6.1, with our own scripts for the search, the relaxations and the size correction", "known_error": "Levels of a 4f shell weren't checked against measurement. In r²SCAN, Eu's lay 1.1 and 2.9 eV nearer the valence band, in two crystals, than an empirical model of spectra puts them."}, "values": {"host_band_gap_eV": 6.33, "stable_charges": [0, -1, -2], "further_charges_may_be_stable": true, "transition_levels": [{"charges": "0/-1", "above_valence_band_eV": 4.33, "below_conduction_band_eV": 2.0}, {"charges": "-1/-2", "above_valence_band_eV": 6.21, "below_conduction_band_eV": 0.12}], "capture_of_a_carrier": {"charge_before": -1, "captures": "hole", "zero_phonon_line_eV": 4.33, "relaxation_energy_eV": 1.21, "mean_phonon_energy_meV": 78, "huang_rhys_factor": 15.5, "classical_barrier_to_nonradiative_capture_eV": 2.02, "emission_peak_if_radiative_eV": 3.12, "emission_width_at_300_K_eV": 0.76}}}}, "formation_energy_from_the_elements_in_mid_gap": {"about": "The guest comes from its element at 0 K, and any atom that it replaces returns to its own, so no compound limits their chemical potentials. The Fermi level is in the middle of HSE06's gap, and each method has its own lowest charge there. The elements have r²SCAN's structures and magnetic orders in each method, but for weak moments and moves worth under 0.05 eV, and any change that r²SCAN found in a larger supercell is added in each. Unless it's noted otherwise, the r²SCAN and rev-vdW-DF2 values are VASP's, shifted by our DFT code's difference from it on single points in r²SCAN. The HSE06 value comes from the same code and supercells as its levels, with no dispersion forces. The rev-vdW-DF2 value comes from single points in VASP on r²SCAN's structures and spins, at each charge within 0.5 eV of the lowest in r²SCAN. HSE06's and rev-vdW-DF2's formation energies haven't been checked against measurements. HSE06's value rests on elemental Ce and Zr, and a hybrid is poorly suited to a metal with partly filled d bands.", "r²SCAN": {"program": "VASP, shifted towards our DFT code", "charge": 0, "energy_eV": 0.89}, "HSE06": {"program": "our DFT code", "charge": 0, "energy_eV": 0.33, "by_charge_with_fermi_level_at_valence_band_top_eV": {"0": 0.33, "−1": 3.89}}, "rev-vdW-DF2": {"program": "VASP, shifted towards our DFT code", "charge": 0, "energy_eV": 0.89}, "agreement": {"on_the_sign": "they agree", "spread_eV": 0.56, "spread_as_percent_of_the_mean_size": 80}}, "explaining_quantities": {"about": "These are for the first supercell, and the charges that came out stable, except those whose energy is only an estimate. Each functional relaxes from the last one's structure, and stops once it's predicted to gain under 8 meV more (16 in r²SCAN, after its first step), so distances may be a few hundredths of an Å off its own minimum, or still the last one's. One k-point can split bonds that should be equal, by as much as 6% for a soft centre in a narrow gap, and so a splitting of that size doesn't show a real distortion. A guest's move off its site may be false too. Orbitals are Kohn–Sham ones at the supercell's one k-point, which misses the band edges, and count from that functional's own valence-band top with no correction for the cell's charge, so they aren't transition levels. The nearest atoms needn't all be bonded.", "host_band_edges_on_r²SCAN's_structure_with_the_mean_potentials_aligned": {"r²SCAN": {"valence_band_top_eV": 0.0, "conduction_band_bottom_eV": 4.15}, "HSE06": {"valence_band_top_eV": -0.7, "conduction_band_bottom_eV": 4.51}}, "host_static_permittivity_in_r²SCAN_principal_values": [16.5, 21.0, 22.8], "r²SCAN": {"moments_and_shares": "within VASP's atomic spheres", "nearest_atoms_of_the_replaced_atom_Å": {"O": [2.06, 2.07, 2.15, 2.16, 2.17, 2.26, 2.26]}, "by_charge": {"+2": {"is_settled": false, "nearest_atoms_Å": {"O": [2.13, 2.16, 2.24, 2.31, 2.32, 2.33, 2.36]}, "guest_off_its_site_Å": 0.19, "largest_move_of_a_host_atom_Å": 1.24, "the_cell's_moment_μB": 0, "highest_filled_orbital": {"eV": -0.1, "percent_on_the_guest": 0}, "lowest_empty_orbital": {"eV": 2.07, "percent_on_the_guest": 97}}, "0": {"no_atom_moved_in_this_functional": true, "nearest_atoms_Å": {"O": [2.14, 2.16, 2.25, 2.27, 2.31, 2.33, 2.38]}, "guest_off_its_site_Å": 0.06, "largest_move_of_a_host_atom_Å": 0.14, "the_cell's_moment_μB": 0, "highest_filled_orbital": {"eV": -0.04, "percent_on_the_guest": 0}, "lowest_empty_orbital": {"eV": 2.36, "percent_on_the_guest": 98}}, "-1": {"nearest_atoms_Å": {"O": [2.22, 2.24, 2.32, 2.36, 2.39, 2.4, 2.43]}, "guest_off_its_site_Å": 0.07, "largest_move_of_a_host_atom_Å": 0.23, "the_cell's_moment_μB": 1, "moment_on_the_guest_μB": 0.89, "highest_filled_orbital": {"eV": 3.98, "percent_on_the_guest": 92}, "lowest_empty_orbital": {"eV": 4.34, "percent_on_the_guest": 5}}}}, "HSE06": {"moments_and_shares": "Hirshfeld's and Voronoi's, in our DFT code", "nearest_atoms_of_the_replaced_atom_Å": {"O": [2.06, 2.06, 2.15, 2.15, 2.17, 2.26, 2.27]}, "by_charge": {"+2": {"is_settled": false, "nearest_atoms_Å": {"O": [2.12, 2.16, 2.23, 2.29, 2.3, 2.31, 2.35]}, "guest_off_its_site_Å": 0.2, "largest_move_of_a_host_atom_Å": 1.25, "the_cell's_moment_μB": 0, "highest_filled_orbital": {"eV": -0.11, "percent_on_the_guest": 0}, "lowest_empty_orbital": {"eV": 3.83, "percent_on_the_guest": 91}}, "0": {"nearest_atoms_Å": {"O": [2.13, 2.15, 2.25, 2.25, 2.29, 2.34, 2.37]}, "guest_off_its_site_Å": 0.05, "largest_move_of_a_host_atom_Å": 0.12, "the_cell's_moment_μB": 0, "highest_filled_orbital": {"eV": -0.06, "percent_on_the_guest": 0}, "lowest_empty_orbital": {"eV": 4.26, "percent_on_the_guest": 93}}, "-1": {"nearest_atoms_Å": {"O": [2.23, 2.25, 2.31, 2.37, 2.4, 2.41, 2.43]}, "guest_off_its_site_Å": 0.09, "largest_move_of_a_host_atom_Å": 0.24, "the_cell's_moment_μB": 1, "moment_on_the_guest_μB": 0.98, "highest_filled_orbital": {"eV": 3.34, "percent_on_the_guest": 94}, "lowest_empty_orbital": {"eV": 5.47, "percent_on_the_guest": 1}}}}, "DD-RSH-CAM": {"moments_and_shares": "Hirshfeld's and Voronoi's, in our DFT code", "nearest_atoms_of_the_replaced_atom_Å": {"O": [2.05, 2.07, 2.14, 2.14, 2.16, 2.27, 2.29]}, "by_charge": {"+2": {"is_settled": false, "nearest_atoms_Å": {"O": [2.13, 2.16, 2.23, 2.27, 2.29, 2.3, 2.35]}, "guest_off_its_site_Å": 0.22, "largest_move_of_a_host_atom_Å": 1.23, "the_cell's_moment_μB": 0, "highest_filled_orbital": {"eV": -0.1, "percent_on_the_guest": 0}, "lowest_empty_orbital": {"eV": 5.92, "percent_on_the_guest": 55}}, "0": {"nearest_atoms_Å": {"O": [2.13, 2.14, 2.24, 2.25, 2.27, 2.36, 2.36]}, "guest_off_its_site_Å": 0.05, "largest_move_of_a_host_atom_Å": 0.12, "the_cell's_moment_μB": 0, "highest_filled_orbital": {"eV": -0.06, "percent_on_the_guest": 0}, "lowest_empty_orbital": {"eV": 6.42, "percent_on_the_guest": 31}}, "-1": {"nearest_atoms_Å": {"O": [2.24, 2.25, 2.32, 2.39, 2.39, 2.43, 2.44]}, "guest_off_its_site_Å": 0.1, "largest_move_of_a_host_atom_Å": 0.25, "the_cell's_moment_μB": 1, "moment_on_the_guest_μB": 0.99, "highest_filled_orbital": {"eV": 2.22, "percent_on_the_guest": 94}, "lowest_empty_orbital": {"eV": 6.52, "percent_on_the_guest": 0}}, "-2": {"nearest_atoms_Å": {"O": [2.23, 2.24, 2.31, 2.38, 2.4, 2.44, 2.47]}, "guest_off_its_site_Å": 0.1, "largest_move_of_a_host_atom_Å": 0.26, "the_cell's_moment_μB": 2, "moment_on_the_guest_μB": 1.05, "highest_filled_orbital": {"eV": 5.04, "percent_on_the_guest": 3}, "lowest_empty_orbital": {"eV": 6.54, "percent_on_the_guest": 0}}}}}, "structure": {"host": {"relaxed_in": "r²SCAN", "relaxed_by": "our DFT code", "cell": {"a": 5.153, "b": 5.225, "c": 5.33, "beta": 99.41}, "sites": [["Zr", "4e", 0.2239, 0.0421, 0.2903], ["O", "4e", 0.0504, 0.7427, 0.5221], ["O", "4e", 0.4311, 0.167, 0.6554]], "starting_structure": "a measured one from the Crystallography Open Database"}, "defect_in_r²SCAN": {"supercell_vectors_Å": [[6.014, -5.225, -5.27], [6.014, 5.225, -5.27], [3.43, 0.0, 10.51]], "the_16_nearest_atoms_from_the_guest_by_charge_Å": {"+2, not settled": [["O", 1.94, -0.81, 0.28], ["O", -0.74, -1.4, -1.47], ["O", -1.15, -1.43, 1.29], ["O", -0.98, 1.29, -1.64], ["O", 1.1, 1.96, 0.53], ["O", -1.58, 1.3, 1.1], ["O", 1.05, 1.14, 1.78], ["Zr", -2.28, -2.49, -0.38], ["Zr", 2.69, -0.29, 2.25], ["Zr", -1.79, -0.26, -3.06], ["Zr", -2.72, -0.29, 2.3], ["O", 1.29, -1.63, 2.91], ["Zr", -2.19, 2.82, -0.37], ["O", -3.46, -0.99, 0.42], ["Zr", -0.47, 2.47, 2.63], ["O", 2.18, -1.78, -2.32]], "0": [["O", 1.83, -1.07, 0.33], ["O", 1.17, 1.66, -0.74], ["O", -0.76, -1.51, -1.49], ["O", 0.78, 0.73, 2.0], ["O", -1.65, 1.22, 1.05], ["O", -1.18, -1.58, 1.24], ["O", -1.22, 1.14, -1.7], ["Zr", 2.5, -0.4, 2.24], ["Zr", 0.39, 2.24, -2.65], ["Zr", -2.3, -2.59, -0.43], ["Zr", -0.46, 2.23, 2.65], ["Zr", -2.71, -0.39, 2.22], ["Zr", -2.27, 2.67, -0.42], ["Zr", -1.85, -0.4, -3.06], ["O", -3.44, -1.03, 0.28], ["O", 2.12, -1.91, -2.33]], "-1": [["O", 1.93, -1.05, 0.36], ["O", 1.18, 1.75, -0.74], ["O", -0.79, -1.55, -1.53], ["O", 0.79, 0.73, 2.1], ["O", -1.22, -1.61, 1.28], ["O", -1.71, 1.27, 1.1], ["O", -1.24, 1.18, -1.73], ["Zr", 2.5, -0.39, 2.25], ["Zr", -2.3, -2.58, -0.42], ["Zr", 0.41, 2.26, -2.62], ["Zr", -0.45, 2.23, 2.66], ["Zr", -2.69, -0.36, 2.22], ["Zr", -2.25, 2.68, -0.4], ["Zr", -1.84, -0.38, -3.05], ["O", -3.44, -1.0, 0.27], ["O", 2.13, -1.9, -2.32]]}}}, "notes": {"on all the methods": ["Charges from +2 to −4 were calculated, in a supercell of 72 atoms whose images lie 9.6 Å apart. There, at one mean-value k-point, away from Γ, VASP relaxed 91 defect structures with PBEsol, and then, with r²SCAN, the best at each charge that the defect held. A relaxation stops, often at its first step in the second functional, once it is predicted to gain under 4 meV more in the first or 8 meV in the second (16 after its first step), and that gain is counted. One that runs out of steps may have up to 50 meV left. The size correction (after Kumagai and Oba) uses a static permittivity of 17 to 23 by axis. Of the structures in PBEsol, 24 began from random distortions, at charges of +2, 0, −1 and −2, and twelve of these came to no usable end. Where PBEsol left other forms near the best there, the lowest few were relaxed in r²SCAN too. That stage found no clearly lower state that is counted.", "An electron that might trap itself beside it wasn't sought.", "This Ce has no valence electron left to give once the defect's charge is 0, so at +2 the further holes are on the host's atoms.", "Only the nearest neighbours are listed, so longer bonds may be left out.", "Every value leaves out spin–orbit coupling, which in r²SCAN hardly changes the host's gap.", "The host was relaxed with its symmetry kept. On a coarser k-mesh that both codes took, VASP's gap with the supercell's PAW files differs from our DFT code's in HSE06 by +0.003 eV (+0.1%), and in DD-RSH-CAM by +0.014 eV (+0.2%).", "DD-RSH-CAM's share of exact exchange comes from the electronic permittivity in r²SCAN, and wasn't made self-consistent. Fitted to the screening in the random-phase approximation on r²SCAN's bands, its inverse range is 1.47 Å⁻¹.", "The search can still miss a lower structure. In 91 settled defects of a random sample, twelve further random starting structures at each charge that they held lowered the least energy at some Fermi level by over 0.1 eV in 11, in r²SCAN's first supercell. The median of those falls was 0.4 eV (17% of the gap), and the largest 1.9 eV. Counting unstable charges too, 27 of 424 states fell by over 0.1 eV. This record's values include no such further random structures.", "To scale any error here, 0.1 eV is 1.9% of this crystal's gap in HSE06. The tests and other runs of ours that the methods' notes cite mostly used earlier builds of the programs."], "on r²SCAN": ["Aligned by the mean electrostatic potential, HSE06's valence-band top lies 0.70 eV below r²SCAN's, and its conduction-band bottom 0.36 eV above r²SCAN's, whose gap is 4.15 eV with the supercell's settings. Unless it is said below, a deep level stays put while those edges move, so its depth changes by that edge's shift.", "With r²SCAN, VASP also relaxed the states that are stable or nearly so in a larger supercell, of 144 atoms whose images lie 12.5 Å apart, and corrected them likewise. That changed their energies by +0.12 eV at +2, +0.02 eV at +1 with the hole trapped, −0.02 eV at 0 and −0.04 eV at −1. The results include those changes, while the structures and the relaxation that follows a capture are the first cell's. Any other charge takes the change of the nearest one that was repeated without a trapped carrier. Counting from the valence-band top, the first cell alone gave (+2/0) at 0.52 eV; (0/−1) at 3.78 eV. Not all of that is settled.", "At a charge of 0, it has 7 O at 2.14 to 2.38 Å, where Zr had 7 O at 2.05 to 2.27 Å. At a charge of −1, with one unpaired electron and 90% of the atoms' spin on one Ce, it has 7 O at 2.22 to 2.43 Å, where Zr had 7 O at 2.05 to 2.27 Å. At a charge of +2, it has 7 O at 2.13 to 2.36 Å, where Zr had 7 O at 2.05 to 2.27 Å, and one O atom has moved 1.2 Å off its site, and two O have formed a bond of 1.50 Å.", "Of that relaxation, 0.30 eV is the correction for the cell's size, mostly for the ions' polarisation beyond it. The motion and its forces are only those within the cell. By the forces that set off that motion, the phonons' mean energy is 78 meV, and so the Huang–Rhys factor is 11. That makes the band 0.59 eV wide at half its height in the cold, and 0.62 eV at 300 K. The two states' parabolas cross 2.7 eV up, which is the classical barrier to capture without light. Any error in HSE06's gap passes into these energies. Stiff modes rule the phonons' mean energy, so the Huang–Rhys factor is a lower bound. This isn't the light of a transition within Ce's own d or f shells, which wasn't calculated. The hole is taken from its band's edge, though by this method it first traps itself in this crystal, by 0.38 eV, which would lower the zero-phonon line by as much. In our tests of an earlier version of this method in GaN, emission peaks were 0.15 to 0.9 eV too low, or 4 to 26% of its gap.", "Where Ce has a partly filled d or f shell, its levels are less sure, since r²SCAN misplaces such a shell. Spin–orbit coupling is left out, though it is strong in the f shell of Ce.", "At a charge of +2, some of the holes are in a bond between the host's own O atoms. In r²SCAN the lowest such bond that we found in the perfect crystal, calculated likewise, has its own level (+2/0) 0.51 eV above the valence-band top. The defect's state in r²SCAN lies 0.12 eV higher than it would with such holes in such bonds far away, so they are taken as the host's, and that method counts no charge from +2 up. Whether a charge more positive than 0 is stable isn't known, since that turns on an energy that this method can't give.", "These numbers aren't settled, and are only for information. With the Fermi level at the valence-band top, the formation energy came out at −0.09 eV at a charge of +2, 0.41 eV at +1 and 10.12 eV at −2. Counted from the valence-band top, the runs put the level (+2/0) at 0.45 eV.", "O₂ is taken as no richer than at 1000 K and 1 bar, and all else is at 0 K. With the Fermi level less than 0.63 eV below the conduction-band bottom its energy is below zero, so it would form until it had pushed the Fermi level back.", "HSE06 often makes so wide a gap too narrow, by a few tenths of an eV or, in the widest, by over 2 eV, so levels may lie further from one edge or both than is given, and one just inside the true gap may be missed. The edges' error also passes into the formation energies of charged states, and of those with a shallow or localised carrier.", "The chemical potentials rest on energies at 0 K in r²SCAN, by our DFT code, of the elements, the host and any competing phases, each relaxed within its symmetry and searched for lower magnetic states in small cells. Those phases were picked from lists of known and predicted crystals by earlier calculations and learned potentials' estimates, so one may have been missed. Unmeasured cells that seem to be only the host with a little of the guest weren't counted.", "The formation energy depends only on the difference between the two chemical potentials, and other pairs may give the same."], "on HSE06": ["Our DFT code then relaxed the perfect cell and six of the defect's structures in HSE06, on the same lattice. The perfect cell's atoms moved by up to 0.01 Å, which gained 0.04 eV, and the defect's structures were given the same moves beforehand. The valence-band top and the gap of 5.29 eV are HSE06's by our DFT code for the crystal's own cell, whose atoms were relaxed likewise, but on a k-mesh and with its symmetry kept. That widened the gap by 0.08 eV.", "At a charge of +2, some of the holes are in a bond between the host's own O atoms. In HSE06 the lowest such bond that we found in the perfect crystal, calculated likewise, has its own level (+2/0) 0.67 eV above the valence-band top. The defect's state in HSE06 lies 0.22 eV higher than it would with such holes in such bonds far away, so they are taken as the host's, and that method counts no charge from +2 up. Whether a charge more positive than 0 is stable isn't known.", "At each structure's end our DFT code searched for a lower electronic state, with the net spin free. The atoms were held in that search, so it can miss a state that is lower only once they have moved. For the states that count it found none more than 0.03 eV lower.", "At a charge of −2 the defect was also relaxed from the structure and spin that it has in DD-RSH-CAM, which gave the state that counts, whose gain on relaxing is from there.", "With r²SCAN, VASP also relaxed the states that are stable or nearly so in a larger supercell, of 144 atoms whose images lie 12.5 Å apart, and corrected them likewise. That changed their energies by +0.12 eV at +2, +0.02 eV at +1, −0.02 eV at 0 and −0.04 eV at −1. HSE06 wasn't run in that cell, and its energies at those charges are given the same changes. Any other charge takes the change of the nearest one that was repeated without a trapped carrier. Where its own hole is spread and not trapped, that state takes the change of the one without it.", "As the Fermi level rises through the gap, the defect's charge seems to go from +2 to 0, then −1. (+2/0) isn't settled, and came out 0.56 eV above the valence-band top and 4.73 eV below the conduction-band bottom. It takes more than one electron at once (negative U), and there the charge +1 lies 0.34 eV higher. (0/−1) lies 3.56 eV above the valence-band top and 1.73 eV below the conduction-band bottom.", "Not all of that study's levels are settled.", "At a charge of 0, it has 7 O at 2.13 to 2.37 Å, where Zr had 7 O at 2.05 to 2.27 Å. At a charge of −1, with one unpaired electron and 97% of the atoms' spin on one Ce, it has 7 O at 2.23 to 2.43 Å, where Zr had 7 O at 2.05 to 2.27 Å. At a charge of +2, it has 7 O at 2.12 to 2.35 Å, where Zr had 7 O at 2.05 to 2.27 Å, and one O atom has moved 1.2 Å off its site, and two O have formed a bond of 1.44 Å.", "The defect's own relaxation in HSE06 gained 0.06 eV at +2, 0.03 eV at +1, 0.01 eV at 0, 0.01 eV at −1 and 0.02 eV at −2.", "At a charge of −1 the defect can capture a hole from the valence-band top, which frees 3.56 eV. The atoms then move, by 1.3 amu^½ Å in mass-weighted distance, and give 1.02 eV to phonons, so the emission peaks at 2.54 eV. Of that relaxation, 0.33 eV is the correction for the cell's size, mostly for the ions' polarisation beyond it. The motion and its forces are only those within the cell. By the forces that set off that motion, the phonons' mean energy is 76 meV, and so the Huang–Rhys factor is 13. That makes the band 0.66 eV wide at half its height in the cold, and 0.69 eV at 300 K. The two states' parabolas cross 1.6 eV up, which is the classical barrier to capture without light. Any error in HSE06's gap passes into these energies. Stiff modes rule the phonons' mean energy, so the Huang–Rhys factor is a lower bound. This isn't the light of a transition within Ce's own d or f shells, which wasn't calculated. This hybrid's light, as it's calculated here, wasn't checked against measurement.", "Where Ce has a partly filled d or f shell, its levels are less sure, since its starting structures and spins come from semilocal functionals, and a hybrid too can misplace such a shell. Spin–orbit coupling is left out, though it is strong in the f shell of Ce.", "HSE06 often makes so wide a gap too narrow, by a few tenths of an eV or, in the widest, by over 2 eV, so levels may lie further from one edge or both than is given, and one just inside the true gap may be missed."], "on DD-RSH-CAM": ["Our DFT code then relaxed the perfect cell and five of the defect's structures in DD-RSH-CAM, on the same lattice. The perfect cell's atoms moved by up to 0.06 Å, which gained 0.17 eV, and the defect's structures were given the same moves beforehand. The valence-band top and the gap of 6.33 eV are DD-RSH-CAM's by our DFT code for the crystal's own cell, whose atoms were relaxed likewise, but on a k-mesh and with its symmetry kept. That widened the gap by 0.17 eV. DD-RSH-CAM's share of exact exchange falls from 100% at short range to 21% at long range, which is the inverse of the crystal's electronic permittivity, and is half way between at 0.3 Å. Where a band edge is made of d levels whose shell isn't full, DD-RSH-CAM's gap can be far too wide: by 1 to 3 eV in the monoxides from MnO to NiO (Liu et al., 2020, J. Phys.: Condens. Matter 32, 015502). In our tests it is 0.7 eV too wide in TiO₂, whose shell is empty, and in LiCoO₂, whose cobalt has no moment, it is 6.5 eV where HSE06 gives 4.2.", "At a charge of +2, some of the holes are in a bond between the host's own O atoms. In DD-RSH-CAM the lowest such bond that we found in the perfect crystal, calculated likewise, has its own level (+2/0) 1.36 eV above the valence-band top. The defect's state in DD-RSH-CAM lies 0.26 eV higher than it would with such holes in such bonds far away, so they are taken as the host's, and that method counts no charge from +2 up. Whether a charge more positive than 0 is stable isn't known.", "At each structure's end our DFT code searched for a lower electronic state, with the net spin free. The atoms were held in that search, so it can miss a state that is lower only once they have moved. At a charge of −2 the state that counts is that search's, with two unpaired electrons, and lies 1.54 eV below the state with no net spin from which the search began, which is part of its gain on relaxing.", "With r²SCAN, VASP also relaxed the states that are stable or nearly so in a larger supercell, of 144 atoms whose images lie 12.5 Å apart, and corrected them likewise. That changed their energies by +0.12 eV at +2, +0.02 eV at +1, −0.02 eV at 0 and −0.04 eV at −1. DD-RSH-CAM wasn't run in that cell, and its energies at those charges are given the same changes. Any other charge takes the change of the nearest one that was repeated without a trapped carrier. Where its own hole is spread and not trapped, that state takes the change of the one without it.", "As the Fermi level rises through the gap, the defect's charge seems to go from +2 to 0, then −1, then −2. (+2/0) isn't settled, and came out 1.23 eV above the valence-band top and 5.10 eV below the conduction-band bottom. It takes more than one electron at once (negative U), and there the charge +1 lies 0.17 eV higher. (0/−1) lies 4.33 eV above the valence-band top and 2.00 eV below the conduction-band bottom. (−1/−2) lies 6.21 eV above the valence-band top and 0.12 eV below the conduction-band bottom.", "That puts (+2/0) 4.76 eV and (0/−1) 1.44 eV below HSE06's conduction-band bottom. Not all of that study's levels are settled.", "At a charge of 0, it has 7 O at 2.13 to 2.36 Å, where Zr had 7 O at 2.05 to 2.30 Å. At a charge of −1, with one unpaired electron and 99% of the atoms' spin on one Ce, it has 7 O at 2.24 to 2.44 Å, where Zr had 7 O at 2.05 to 2.30 Å. At a charge of +2, it has 7 O at 2.13 to 2.35 Å, where Zr had 7 O at 2.05 to 2.30 Å, and one O atom has moved 1.2 Å off its site, and two O have formed a bond of 1.44 Å. At a charge of −2, with two unpaired electrons and 52% of the atoms' spin on one Ce, it has 7 O at 2.23 to 2.47 Å, where Zr had 7 O at 2.05 to 2.30 Å.", "The defect's own relaxation in DD-RSH-CAM gained 0.09 eV at +2, 0.07 eV at +1, 0.01 eV at 0, 0.04 eV at −1 and 1.87 eV at −2.", "At a charge of −1 the defect can capture a hole from the valence-band top, which frees 4.33 eV. The atoms then move, by 1.5 amu^½ Å in mass-weighted distance, and give 1.21 eV to phonons, so the emission peaks at 3.12 eV. Of that relaxation, 0.35 eV is the correction for the cell's size, mostly for the ions' polarisation beyond it. The motion and its forces are only those within the cell. By the forces that set off that motion, the phonons' mean energy is 78 meV, and so the Huang–Rhys factor is 15. That makes the band 0.72 eV wide at half its height in the cold, and 0.76 eV at 300 K. The two states' parabolas cross 2.0 eV up, which is the classical barrier to capture without light. Any error in DD-RSH-CAM's gap passes into these energies. Stiff modes rule the phonons' mean energy, so the Huang–Rhys factor is a lower bound. This isn't the light of a transition within Ce's own d or f shells, which wasn't calculated. This hybrid's light, as it's calculated here, wasn't checked against measurement.", "Where Ce has a partly filled d or f shell, its levels are less sure, since its starting structures and spins come from semilocal functionals, and a hybrid too can misplace such a shell. Spin–orbit coupling is left out, though it is strong in the f shell of Ce. That near the conduction-band bottom, and at so high a charge, (−1/−2) may not lie in the gap at all, given the error of the correction for the cell's size."]}, "run_times": ["HSE06 single point, with a search for lower states, in our DFT code (72 atoms): 295 s on 8 vCPUs (AMD EPYC).", "HSE06 relaxation, with a search for lower states, in our DFT code (72 atoms): 188 s on 8 vCPUs (AMD EPYC).", "HSE06 band edges of the host in our DFT code (12 atoms): 12 s on 16 vCPUs (AMD EPYC).", "HSE06 relaxation of the host's own cell in our DFT code (12 atoms): 41 s on 8 vCPUs (AMD EPYC).", "HSE06 band edges of the host in our DFT code (12 atoms): 31 s on 8 vCPUs (Intel Xeon).", "HSE06 relaxation, with a search for lower states, in our DFT code, 6 runs (72 atoms): 19 to 38 s each on one H200.", "DD-RSH-CAM single point, with a search for lower states, in our DFT code (72 atoms): 439 s on 8 vCPUs (AMD EPYC).", "DD-RSH-CAM relaxation, with a search for lower states, in our DFT code (72 atoms): 479 s on 8 vCPUs (AMD EPYC).", "DD-RSH-CAM band edges of the host in our DFT code (12 atoms): 20 s on 16 vCPUs (AMD EPYC).", "DD-RSH-CAM relaxation of the host's own cell in our DFT code (12 atoms): 230 s on 8 vCPUs (Intel Xeon).", "DD-RSH-CAM band edges of the host in our DFT code (12 atoms): 51 s on 8 vCPUs (AMD EPYC).", "DD-RSH-CAM relaxation, with a search for lower states, in our DFT code, 5 runs (72 atoms): 28 to 89 s each on one H200.", "HSE06 single point, with a search for lower states, in our DFT code (72 atoms): 11 s on one H200.", "DD-RSH-CAM single point, with a search for lower states, in our DFT code (72 atoms): 14 s on one H200.", "HSE06 single point of a reference in our DFT code, 2 runs (1 to 2 atoms): 25 to 41 s each on 8 vCPUs (AMD EPYC).", "r²SCAN single point, with a search for lower states, in our DFT code, 4 runs (72 atoms): 36 to 91 s each on 8 vCPUs (AMD EPYC).", "r²SCAN single point of a reference in our DFT code, 2 runs (1 to 2 atoms): 3 to 8 s each on 8 vCPUs (AMD EPYC).", "G₀W₀ of the host in our DFT code (12 atoms): 22 s on 16 vCPUs (AMD EPYC).", "G₀W₀ of a doped supercell in our DFT code (72 atoms): 56 s on 16 vCPUs (AMD EPYC)."]}